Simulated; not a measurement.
{"formula": "Y3PdAu2In3", "space_group": "P-62m", "property": "relaxed structure and formation energy", "method": {"name": "r²SCAN", "program": "our DFT code", "known_error": "On alloys and other crystals with few anions or none in our tests, it missed measured formation enthalpies by 0.05 eV per atom and volumes by 1.5% on average. Its competing phases and elements may have used any of our builds. Put on one zero, their energies agreed within 0.13 meV per atom in nine of ten, but about one magnetic run in fifty ended in another state."}, "notes": ["A learned potential took the relaxation's first steps, and DFT finished it. No distortion of lower symmetry was looked for, except any that an order of spins or orbitals brings, so the crystal may be unstable against one.", "The values with spin–orbit coupling rest on a further run, with no atom moved. All the others leave it out. In our tests on six compounds, our DFT code and VASP differed by 0.01 eV per atom on average in the coupling's effect on the formation energy.", "The hull is built from a list of measured and predicted phases of these elements, in the same method. Most of those were relaxed by a learned potential and then loosely by DFT, which in a few left the potential's cell as it was.", "In our tests the cohesive energies of 22 transition metals missed by 0.4 eV per atom on average, and a compound carries its elements' errors in proportion.", "The states at the Fermi level are averaged over about 0.1 eV.", "The formation energy is relative to hcp Y (ferromagnetic in r²SCAN, unlike the real metal; the moments lower that metal by about 40 meV per Y atom), fcc Pd (ferromagnetic in r²SCAN, unlike the real metal; the moments lower that metal by about 10 meV per Pd atom), fcc Au and tetragonal In.", "Our list of phases has no other structure of this formula, so none was compared."], "values": {"formation_energy_eV_per_atom": -0.907, "energy_above_hull_meV_per_atom": 0, "cohesive_energy_eV_per_atom": 4.3, "band_gap_eV": 0.0, "states_at_fermi_level_per_eV_per_atom": 0.43, "unenhanced_sommerfeld_coefficient_mJ_per_K2_per_mol_of_atoms": 1.01, "density_g_per_cm3": 9.17, "volume_Å3_per_atom": 22.37, "magnetic_order": "none", "formation_energy_with_spin_orbit_eV_per_atom": -0.926, "band_gap_with_spin_orbit_eV": 0.0, "states_at_fermi_level_with_spin_orbit_per_eV_per_atom": 0.45, "dimensions_of_bonding": 3, "is_polar": false, "nearest_neighbours_Å": {"Pd–In": 2.77, "Au–In": 2.93, "Y–Au": 3.05}, "neighbours": {"Y": "4 Au at 3.05 Å, 1 Pd at 3.14 Å and 6 In (2 at 3.27 and 4 at 3.36 Å)", "Pd": "6 In at 2.77 Å and 3 Y at 3.14 Å", "Au": "3 In at 2.93 Å and 6 Y at 3.05 Å", "In": "2 Pd at 2.77 Å, 2 Au at 2.93 Å and 6 Y (2 at 3.27 and 4 at 3.36 Å)"}, "shortest_distances_of_other_pairs_Å": {"In–In": 3.42, "Y–Y": 3.87, "Pd–Pd": 3.87, "Au–Au": 3.87}, "lowest_mixture_of_other_formulas": [{"formula": "YAuIn", "space_group": "P-62m", "share_of_atoms": 0.667, "formation_energy_eV_per_atom": -0.868, "structure_is_from": "the Materials Project"}, {"formula": "YPdIn", "space_group": "P-62m", "share_of_atoms": 0.333, "formation_energy_eV_per_atom": -0.903, "structure_is_from": "the Materials Project"}], "energy_above_that_mixture_meV_per_atom": -28}, "structure": {"cell": {"a": 7.747, "c": 3.873}, "sites": [["Y", "3f", 0.4049, 0, 0], ["Pd", "1a", 0, 0, 0], ["Au", "2d", "1/3", "2/3", 0.5], ["In", "3g", 0.7451, 0, 0.5]], "relaxed_in": "r²SCAN", "before_relaxation": {"source": "a calculated one from the Open Quantum Materials Database", "space_group": "P-62m", "cell": {"a": 7.792, "c": 3.908}, "sites": [["Y", "3f", 0.4044, 0, 0], ["Pd", "1a", 0, 0, 0], ["Au", "2d", "1/3", "2/3", 0.5], ["In", "3g", 0.7441, 0, 0.5]]}}, "notes_on_the_results": {"notes": ["The relaxed crystal is itself among the listed phases, one from OQMD.", "No lower state came from starting with parallel or opposed spins."]}, "run_times": {"relaxation_and_ground_state": ["The learned potential PET-MAD, first guess at the structure, which DFT may not use (9 atoms): 13 s on 4 vCPUs (AMD EPYC).", "Our DFT code, r²SCAN single point, 10 runs (9 atoms): from 14 s (250 k-points, light settings) to 34 s (637 k-points) on 4 vCPUs (AMD EPYC), summing to 3.6 min.", "Our DFT code, r²SCAN single point, 4 runs (18 atoms, spin-polarised, light settings): from 16 s (5×5×5 k-mesh) to 32 s (180 k-points) on 16 vCPUs (AMD EPYC), summing to 95 s.", "Our DFT code, r²SCAN relaxation (9 atoms, 250 k-points, 3 steps): 21 s on 4 vCPUs (AMD EPYC).", "Our DFT code, r²SCAN single point with band energies (9 atoms, 250 k-points, bands at 128 k-points): 16 s on 16 vCPUs (AMD EPYC).", "Our DFT code, r²SCAN single point with density of states (9 atoms, 128 k-points, 1,024-point k-mesh for the density of states): 26 s on 4 vCPUs (AMD EPYC).", "Our DFT code, r²SCAN+SOC single point with density of states (9 atoms, 128 k-points, 1,024-point k-mesh for the density of states): 33 s on 16 vCPUs (AMD EPYC).", "Together these used 57 vCPU-minutes."]}}